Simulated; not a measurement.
{"formula": "RbBSe3", "space_group": "P2_1/c", "property": "band gap under pressure", "method": {"name": "r²SCAN+rVV10, from cells of slightly less and more volume with the shape and atoms relaxed, at 0 K", "program": "dft", "known_error": "In our tests of r²SCAN on nine mostly stiff crystals without moments, the gap's dE/d ln V was on average 1.0 eV from the measured one and its dE/dP 7 meV per GPa, though a soft crystal's error per GPa can be many times that."}, "notes": ["The remaining notes are on the crystal's structure and ground state.", "The gap in r²SCAN+rVV10 is typically 20 to 30% too narrow, by our tests."], "caution": "Some of these results are doubtful; see the notes after them.", "values": {"gap_slope_with_pressure_meV_per_GPa": -35.6, "gap_slope_with_log_volume_eV": 0.65, "least_direct_gap_slope_with_log_volume_eV": -0.08, "hydrostatic_bulk_modulus_GPa": 18.3}, "structure": {"cell": {"a": 7.211, "b": 12.312, "c": 6.169, "beta": 105.11}, "sites": [["Rb", "4e", 0.2437, 0.0764, 0.2948], ["B", "4e", 0.1982, 0.7294, 0.1789], ["Se", "4e", 0.0353, 0.6921, 0.8633], ["Se", "4e", 0.2969, 0.5872, 0.3384], ["Se", "4e", 0.4427, 0.6805, 0.6767]], "relaxed_in": "r²SCAN+rVV10", "starting_structure": "a measured one from the Crystallography Open Database"}, "ground_state": {"method": "r²SCAN+rVV10", "program": "dft", "energy_above_hull_meV_per_atom": 0, "band_gap_eV": 1.83, "magnetic_order": "none"}, "notes_on_the_results": {"notes": ["With 2% less and more volume (steps of 0.02 in ln V), and the shape and atoms relaxed, the pressure changes by +0.39 and −0.34 GPa, which is a bulk modulus of 18.3 GPa. Each 1% of volume changes a by 0.41%, b by 0.33% and c by 0.20%, and the angles too.", "The r²SCAN+rVV10 gap changes by −13 meV when squeezed and by +13 meV when stretched, so dE/d ln V is 0.65 eV and dE/dP is −35.6 meV per GPa.", "The least direct gap changes by +2 meV when squeezed and by −1 meV when stretched, so its dE/d ln V is −0.08 eV and its dE/dP is 4.3 meV per GPa.", "A slope of under 1 eV in the volume is within the method's error, so even its sign is unsure."]}, "run_times": {"this_property": ["r²SCAN+rVV10 relaxation in a fixed cell, 9 runs (20 atoms, 90 k-points): from 29 s (3 steps) to 71 s (6 steps) on 16 vCPUs (Intel Xeon), summing to 7.6 min.", "r²SCAN+rVV10 single point with band energies, 3 runs (20 atoms, 18 k-points, bands at 33 k-points): 13 to 14 s each on 16 vCPUs (Intel Xeon), summing to 41 s.", "Together these used 2.2 vCPU-hours."]}}